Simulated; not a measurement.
{"formula": "InP", "crystal": "InP", "space_group": "F-43m", "property": "how much a point defect lowers the lattice thermal conductivity", "of": {"defect": "Cu on In's site", "site": "4a (0, 0, 0)", "charge": -1, "unpaired_electrons": 1, "masses_amu": {"Cu": 63.5, "In": 114.8}, "1e20_per_cm3_as_percent_of_the_atoms": 0.26}, "method": {"programs": "VASP 6.6.1, with our own scripts for the relaxations and force constants", "steps": ["The defect's spin and starting structure were taken from a separate search of ours in VASP, among several structures.", "The aim was to relax it in r²SCAN in supercells of 64 and 216 sites, and in HSE06 and PBEsol in 64, in a uniform background charge, and to take its force constants from moving the nearby atoms by ±0.02 Å, for its scattering of phonons. The runs have a cutoff of 420 eV and one k-point, away from Γ, but for r²SCAN's relaxation in the small supercell, which has 4 symmetric ones."], "sites_in_the_supercells": {"small": 64, "large": 216}}, "no_result": "Relaxed in r²SCAN, in the small supercell with 4 symmetric k-points, its highest filled level lies only 0.04 eV below the lowest empty one of that spin. Its vibrations would then mix those levels, which force constants don't describe.", "structure": {"host": {"cell_in_Å": {"r²SCAN": {"a": 5.947}, "HSE06": {"a": 5.922}, "PBEsol": {"a": 5.932}}, "sites_in_r²SCAN": [["In", "4a", 0.0, 0.0, 0.0], ["P", "4c", 0.25, 0.25, 0.25]], "starting_structure": "a measured one from the Crystallography Open Database"}}, "notes": ["VASP prints its BRMIX warning once in a charged cell's first, rough run, since that starts from neutral atoms' density. That one is harmless."], "run_times": ["r²SCAN relaxation in VASP, 2 runs (64 atoms): 411 to 1,662 s each on 32 vCPUs (AMD EPYC, Intel Xeon)."]}